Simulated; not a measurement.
{"formula": "SnBiSb2", "space_group": "R-3m", "property": "orbital make-up of the electronic states", "method": {"name": "r²SCAN+rVV10, with Löwdin's projections of the states", "program": "our DFT code", "known_error": "In our tests on 61 crystals, our DFT code and VASP agreed within 0.05 eV on a centre and 1 point on a share nine times in ten, but another choice of orbitals often changes a share by 10 to 60% of itself, and typically moves a centre by 0.1 eV, or by 0.3 for an early metal's d and 0.7 for a metal's p."}, "notes": ["Our DFT code projects the states on free atoms' orbitals, made orthogonal by Löwdin's method, and our own script averages over energy, so counts and shares are approximate.", "A shell's centre is the mean energy of the middle 80% of its filled states, over all its element's atoms, and its marks are the means around their 10% and 90% points. Its count includes its share of the bonds, so a formally empty shell has one too.", "Energies are from the Fermi level, and states are counted down to −17 eV. A shell may have gaps between its marks, so its centre is a mean and needn't be a level. Weight in a distant band can pull a mark far out, and the centre too.", "Densities of states are of both spins, and are converged to about 5%, except beside narrow peaks and in dips. Those at the Fermi level are averaged over about 0.1 eV, so beside a steep edge they take in its tail.", "The rest of the states lies in shells that aren't named, such as most elements' outer s, or in no orbital, as between the atoms.", "These states are calculated without spin–orbit coupling, which would split Bi 6p, Sb 5p and Sn 5p."], "structure": {"cell": {"a": 4.387, "c": 21.551}, "sites": [["Sn", "3a", 0, 0, 0], ["Bi", "3b", 0, 0, 0.5], ["Sb", "6c", 0, 0, 0.2538]], "relaxed_in": "r²SCAN+rVV10", "starting_structure": "a calculated one from the Alexandria database"}, "values": {"filled_shells": {"Sn 5s": {"electrons_per_atom": 1.6, "centre_eV": -6.99, "lower_mark_eV": -10.4, "upper_mark_eV": -2.1}, "Sn 5p": {"electrons_per_atom": 2.3, "centre_eV": -3.56, "lower_mark_eV": null, "upper_mark_eV": -0.8}, "Bi 6s": {"electrons_per_atom": 1.9, "centre_eV": -10.94, "lower_mark_eV": -12.6, "upper_mark_eV": -5.2}, "Bi 6p": {"electrons_per_atom": 2.9, "centre_eV": -3.16, "lower_mark_eV": -8.1, "upper_mark_eV": -0.9}, "Sb 5s": {"electrons_per_atom": 1.7, "centre_eV": -9.05, "lower_mark_eV": -11.5, "upper_mark_eV": -4.3}, "Sb 5p": {"electrons_per_atom": 3.3, "centre_eV": -2.75, "lower_mark_eV": -7.2, "upper_mark_eV": -0.6}}, "states_at_the_fermi_level_per_eV_per_atom": 0.5, "mean_states_per_eV_per_atom_in_ranges_from_the_fermi_level": {"−1.5 to 0 eV": 0.56, "−0.3 to 0 eV": 0.49, "0 to 0.3 eV": 0.47, "0 to 1.5 eV": 0.43}, "shares_at_the_fermi_level_percent": {"Sb 5p": 54, "Bi 6p": 17, "Sn 5p": 12, "Sn 5s": 8, "Sb 5s": 3, "Bi 6s": 3, "the rest": 3}, "states_at_the_fermi_level_per_eV_per_atom_of_its_element": {"Sn 5s": 0.16, "Sn 5p": 0.24, "Bi 6s": 0.063, "Bi 6p": 0.34, "Sb 5s": 0.035, "Sb 5p": 0.54}}, "ground_state": {"method": "r²SCAN+rVV10", "program": "our DFT code", "energy_above_hull_meV_per_atom": 33, "magnetic_order": "none"}, "notes_on_the_results": {"notes": ["Part of Sn 5p lies far down, among the s bands, which pull its lower mark down to −9.7 eV, so that isn't given as a value.", "Within 1.5 eV of the Fermi level the density of states, per eV and atom and averaged over about 0.1 eV, is highest (0.64) at −1.45 eV. Within 1.5 eV of the Fermi level it is lowest (0.22) at +0.70 eV."]}, "run_times": {"this_property": ["Our DFT code, r²SCAN+rVV10 single point with density of states (4 atoms, 10×10×10 k-mesh, 18×18×18 k-mesh for the density of states): 17 s on 16 vCPUs (AMD EPYC)."]}}